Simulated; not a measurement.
{"formula": "TlHCl2", "space_group": "I4/mcm", "property": "refractive index and optical absorption", "method": {"name": "r²SCAN+rVV10 by independent particles, moved to HSE06's gap, without excitons, local fields, phonons or spin–orbit coupling", "program": "dft", "known_error": "In our tests on 54 crystals with direct gaps over 1.2 eV, it missed the refractive index measured below the gap by 3% on average, while Abbe numbers were about a quarter too high, and absorption near the edge was often only half the measured."}, "notes": ["If p, d or f levels of Tl form a band edge, spin–orbit coupling mixes them, which can brighten a weak or forbidden transition, though not one that parity forbids, and can shrink the spread between polarisations.", "The onsets share the error of HSE06's gap. In our tests on ten halides of Tl or Pb, HSE06 without spin–orbit coupling missed the measured gap by 0.3 eV on average, either way.", "In our tests on five halides of Tl or Pb, HSE06's gap with the coupling was 0.4 to 1.0 eV narrower than the measured one.", "Coordinates of k are in the reciprocal axes of the conventional cell.", "The remaining notes are on the crystal's structure and ground state.", "Without spin–orbit coupling, the gap in r²SCAN+rVV10 of a halide of Tl or Pb is typically about 10% too narrow.", "With spin–orbit coupling a gap in r²SCAN+rVV10 is usually too narrow, so it needn't be nearer the real one than the gap without."], "caution": "Some of these results are doubtful; see the notes after them.", "structure": {"cell": {"a": 7.031, "c": 7.66}, "sites": [["Tl", "4a", 0, 0, 0.25], ["H", "4d", 0, 0.5, 0], ["Cl", "8h", 0.1563, 0.6563, 0]], "relaxed_in": "r²SCAN+rVV10", "starting_structure": "a calculated one, made by putting other elements into a structure from the Materials Project or the Crystallography Open Database and relaxing it with the learned potential PET-OMat"}, "values": {"refractive_index_at_long_wavelengths": 1.96, "electronic_permittivity": 3.85, "refractive_index_at_589_nm": 2.02, "refractive_index_at_589_nm_by_polarisation": {"across c": 2.04, "along c": 1.97}, "birefringence_at_long_wavelengths": 0.07, "birefringence_at_589_nm": 0.069, "abbe_number": 24, "onset_of_direct_absorption_at_1_per_μm_eV": 4.07, "onset_above_band_gap_eV": 0.59, "onset_of_direct_absorption_at_10_per_μm_eV": 5.01, "direct_absorption_at_589_nm_per_μm": 0, "efficiency_of_an_ideal_solar_cell_0.5_μm_thick_by_direct_absorption_percent": 0.0}, "ground_state": {"method": "r²SCAN+rVV10", "program": "dft", "energy_above_hull_meV_per_atom": 0, "magnetic_order": "none"}, "notes_on_the_results": {"notes": ["Every transition is moved up by 0.45 eV, which makes the least direct gap 3.48 eV, as in HSE06. That is also its band gap.", "The transition across r²SCAN+rVV10's least direct gap, at the zone-boundary point k = (0, 0, 1), is forbidden or nearly so: its Kane energy 2|p|²/m is under 0.01 eV. The first transition at that point whose mean Kane energy is 1 eV or more lies 0.54 eV higher.", "Direct absorption that is under 1 per μm, but can still matter in a thick piece, begins at the least direct gap of 3.48 eV.", "Some polarisation reaches 1 per μm at 4.02 eV, and at 4.76 eV all of them do, a spread of 0.74 eV. By axis, it is first reached at 4.76 eV across c and 4.02 eV along c.", "Up to 10 eV, the mean ε₂, smoothed by 0.1 eV, has peaks of 7.0 at 6.8 eV and 7.8 at 9.0 eV.", "Spin–orbit coupling, which is left out, narrows the least direct gap by 0.25 eV, and may move the onsets by as much."]}, "run_times": {"this_property": ["HSE06 single point with band energies (8 atoms, 3×3×3 k-mesh, bands at 1 k-point): 6 s on 16 vCPUs (AMD EPYC).", "r²SCAN+rVV10 single point with independent-particle optics (8 atoms, 5×5×5 k-mesh, 64 bands, k·p interpolation between the k-points): 36 s on 4 vCPUs (AMD EPYC).", "r²SCAN+rVV10 single point with independent-particle optics (8 atoms, 5×5×5 k-mesh, 1 k-point for the optics, 17 empty bands): 11 s on 4 vCPUs (AMD EPYC).", "Together these used 4.7 vCPU-minutes."]}}